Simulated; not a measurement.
{"formula": "Mg8ZnIn5", "space_group": "I-4", "property": "plasma frequency and Fermi velocity", "method": {"name": "r²SCAN", "program": "The DFT code and BoltzTraP2 26.3.1", "known_error": "In our tests on 28 metals, its plasma frequencies missed the measured ones by 13% in the median and were mostly too high, most of all in the magnets Fe and FeSn, at 1.7 and 2.6 times the measured."}, "notes": ["BoltzTraP2 interpolated the bands from 2041 irreducible k-points. The sums over the Fermi surface are at 300 K, without spin–orbit coupling. The plasma frequency is Drude's, unscreened. All electrons are taken to have one mean free path λ, which isn't calculated. Correlations that make electrons heavier are left out."], "values": {"plasma_frequency_eV": 5.06, "rms_fermi_velocity_1e5_m_per_s": 7.66, "resistivity_times_mean_free_path_1e-16_ohm_m2": 15.9, "lowest_plasma_frequency_eV": 4.97, "highest_plasma_frequency_eV": 5.1, "resistivity_times_mean_free_path_along_best_axis_1e-16_ohm_m2": 15.4, "resistivity_times_mean_free_path_along_worst_axis_1e-16_ohm_m2": 17.0}, "structure": {"cell": {"a": 8.483, "c": 8.979}, "sites": [["Mg", "8g", 0.0735, 0.3106, 0.9058], ["Mg", "8g", 0.0781, 0.1677, 0.2438], ["Zn", "2a", 0, 0, 0], ["In", "2c", 0, 0.5, 0.25], ["In", "8g", 0.1109, 0.2262, 0.5715]], "relaxed_in": "r²SCAN", "starting_structure": "a calculated one from the Alexandria database"}, "ground_state": {"method": "r²SCAN", "program": "dft", "energy_above_hull_meV_per_atom": 88, "magnetic_order": "none"}, "notes_on_the_results": {"notes": ["The plasma frequency is 5.10 eV in the ab plane and 4.97 along c, with a root mean square of 5.06. On their own k-mesh, these sums have 0.39 states per eV and atom at the Fermi level.", "The resistivity times λ is 15.4 × 10⁻¹⁶ Ω m² in the ab plane and 17.0 along c, with a harmonic mean of 15.9."]}, "run_times": {"this_property": ["r²SCAN single point with band energies, 9 runs (14 atoms, 192 k-points): from 14 s (bands at 42 k-points) to 4.1 min (bands at 2,041 k-points) on 16 vCPUs, summing to 9.8 min.", "BoltzTraP2, band interpolation and Boltzmann transport, 5 runs (14 atoms): from 5 s (5 bands, 42 irreducible k-points) to 27 s (6 bands, 2,041 irreducible k-points) on 4 vCPUs (AMD EPYC), summing to 56 s.", "Together these used 2.7 vCPU-hours."]}}